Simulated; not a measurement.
{"formula": "C8H17N5O2", "space_group": "P-1", "property": "Bader charges", "method": {"name": "r²SCAN+rVV10, with Bader's analysis of the density", "program": "our DFT code", "known_error": "In our tests on over 100 crystals, our DFT code's and VASP's mean charges of an element differed by 0.01 e in the median, and by about 0.3 e at most, in perchlorates, where our DFT code's match a calculation with all the electrons."}, "notes": ["Sites are numbered by element in the order of the structure's list, and are given only where an element's atoms differ by 0.05 e or more.", "A Bader charge is not an oxidation state: in a salt it's usually smaller, and in an alloy it also counts how the atoms share the space.", "Our own script averages the atoms' charges, and gives any maximum of the density on a bond between two like atoms of a non-metal or metalloid to those atoms.", "The remaining notes are on the crystal's structure and ground state.", "In a crystal of molecules, the gap in r²SCAN+rVV10 was typically 35 to 45% narrower than by G₀W₀ in our tests."], "values": {"mean_charges_e": {"C": 0.7, "H": 0.2, "O": -1.21, "N": -1.32}, "charges_of_unlike_sites_e": {"C1": 1.21, "C2": -0.03, "C3": 0.02, "C4": 1.69, "C5": 0.02, "C6": 0.49, "C7": 1.68, "C8": 0.51, "H1": 0.0, "H2": 0.0, "H3": 0.06, "H4": 0.03, "H5": 0.01, "H6": 0.01, "H7": 0.01, "H8": 0.06, "H9": 0.5, "H10": 0.03, "H11": 0.63, "H12": 0.02, "H13": 0.46, "H14": 0.62, "H15": -0.01, "H16": 0.5, "H17": 0.5}, "mean_basin_volumes_Å3": {"C": 7.1, "H": 5.1, "O": 15.9, "N": 15.9}}, "structure": {"cell": {"a": 5.757, "b": 8.879, "c": 10.462, "alpha": 89.27, "beta": 75.91, "gamma": 84.45}, "sites": [["C", "2i", 0.007, 0.328, 0.3866], ["C", "2i", 0.0735, 0.242, 0.4981], ["C", "2i", 0.0812, 0.1405, 0.8447], ["C", "2i", 0.1, 0.3914, 0.1702], ["C", "2i", 0.1139, 0.9912, 0.77], ["C", "2i", 0.1767, 0.8131, 0.0819], ["C", "2i", 0.2563, 0.5162, 0.6962], ["C", "2i", 0.3728, 0.9506, 0.6954], ["H", "2i", 0.0003, 0.9976, 0.6997], ["H", "2i", 0.0546, 0.9001, 0.8382], ["H", "2i", 0.0707, 0.7463, 0.4123], ["H", "2i", 0.1179, 0.1224, 0.4708], ["H", "2i", 0.1456, 0.2302, 0.7764], ["H", "2i", 0.1925, 0.1331, 0.9161], ["H", "2i", 0.1848, 0.7068, 0.0283], ["H", "2i", 0.2352, 0.2826, 0.5173], ["H", "2i", 0.2055, 0.43, 0.9716], ["H", "2i", 0.2439, 0.8987, 0.0095], ["H", "2i", 0.3813, 0.8868, 0.1881], ["H", "2i", 0.3914, 0.8427, 0.6424], ["H", "2i", 0.4064, 0.3117, 0.0376], ["H", "2i", 0.3613, 0.1542, 0.2372], ["H", "2i", 0.4286, 0.0382, 0.6219], ["H", "2i", 0.42, 0.5719, 0.4167], ["H", "2i", 0.4824, 0.6273, 0.2506], ["O", "2i", 0.3355, 0.7875, 0.1676], ["O", "2i", 0.4725, 0.0594, 0.2163], ["N", "2i", 0.1104, 0.5241, 0.8179], ["N", "2i", 0.1659, 0.3137, 0.27], ["N", "2i", 0.2032, 0.5886, 0.5897], ["N", "2i", 0.2544, 0.3824, 0.0521], ["N", "2i", 0.4657, 0.4318, 0.6754]], "relaxed_in": "r²SCAN+rVV10", "starting_structure": "a measured one from the Crystallography Open Database"}, "ground_state": {"method": "r²SCAN+rVV10", "program": "our DFT code", "energy_above_hull_meV_per_atom": 111, "magnetic_order": "none"}, "notes_on_the_results": {"notes": ["The remaining notes are on the crystal's structure and ground state.", "Its volume ends 6% smaller than in the measured structure from which it began. The calculation leaves out thermal and zero-point expansion."]}, "run_times": {"this_property": ["Our DFT code, r²SCAN+rVV10 single point with Bader charges (64 atoms, 84 k-points): 35 s on 16 vCPUs (AMD EPYC)."]}}